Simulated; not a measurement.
{"formula": "C18H17FN2O", "space_group": "P-1", "property": "spin–orbit splittings at the band edges", "method": {"name": "r²SCAN with spin–orbit coupling", "program": "dft", "known_error": "In our tests on 11 semiconductors with no atom heavier than tellurium, r²SCAN's split-off energies were typically 5% under the measured ones (in Carrier and Wei, arXiv:cond-mat/0403409), while its gaps are usually too narrow, and its spin splittings have had only one test against measurement (Sakano et al., arXiv:1205.3005)."}, "notes": ["The bands, and so the gap, were made self-consistent with spin–orbit coupling, with no atom moved.", "The crystal has an inversion, which with time reversal keeps every level twofold, so no band's spins are split.", "Coordinates of k are in the reciprocal axes of the conventional cell.", "The remaining notes are on the crystal's structure and ground state.", "In a crystal of molecules, the gap in r²SCAN+rVV10 was typically 35 to 45% narrower than by G₀W₀ in our tests."], "caution": "The crystal's structure or ground state is in some doubt; see the notes after the results.", "structure": {"cell": {"a": 7.626, "b": 9.31, "c": 10.615, "alpha": 107.17, "beta": 87.83, "gamma": 91.67}, "sites": [["C", "2i", 0.0537, 0.1888, 0.1633], ["C", "2i", 0.0571, 0.097, 0.2458], ["C", "2i", 0.1451, 0.7613, 0.2054], ["C", "2i", 0.1998, 0.2789, 0.1517], ["C", "2i", 0.217, 0.3054, 0.61], ["C", "2i", 0.209, 0.0941, 0.3137], ["C", "2i", 0.1903, 0.8394, 0.3436], ["C", "2i", 0.2303, 0.4371, 0.7138], ["C", "2i", 0.2372, 0.8915, 0.8955], ["C", "2i", 0.2305, 0.784, 0.4452], ["C", "2i", 0.228, 0.6256, 0.4485], ["C", "2i", 0.2657, 0.0252, 0.5209], ["C", "2i", 0.29, 0.1719, 0.6177], ["C", "2i", 0.3176, 0.4339, 0.8247], ["C", "2i", 0.3486, 0.2749, 0.2216], ["C", "2i", 0.3561, 0.1817, 0.3025], ["C", "2i", 0.3802, 0.1752, 0.7313], ["C", "2i", 0.3947, 0.3056, 0.8354], ["H", "2i", 0.0564, 0.9688, 0.7393], ["H", "2i", 0.0077, 0.7738, 0.1851], ["H", "2i", 0.1446, 0.3063, 0.5246], ["H", "2i", 0.1706, 0.5403, 0.7112], ["H", "2i", 0.1692, 0.6416, 0.1839], ["H", "2i", 0.1936, 0.3498, 0.0874], ["H", "2i", 0.1379, 0.6116, 0.527], ["H", "2i", 0.2085, 1.0115, 0.9311], ["H", "2i", 0.186, 0.5479, 0.3557], ["H", "2i", 0.2246, 0.8031, 0.1356], ["H", "2i", 0.2842, 0.8629, 0.7927], ["H", "2i", 0.3364, 0.8655, 0.9561], ["H", "2i", 0.358, 0.5918, 0.4686], ["H", "2i", 0.4614, 0.3452, 0.2128], ["H", "2i", 0.4382, 0.0727, 0.7371], ["H", "2i", 0.4729, 0.1764, 0.3561], ["H", "2i", 0.464, 0.309, 0.9233], ["O", "2i", 0.0859, 0.8029, 0.909], ["N", "2i", 0.2135, 0.9946, 0.3927], ["N", "2i", 0.2761, 0.899, 0.5534], ["F", "2i", 0.3278, 0.5609, 0.9274]], "relaxed_in": "r²SCAN+rVV10", "starting_structure": "a measured one from the Crystallography Open Database"}, "values": {"r²SCAN_gap_without_the_coupling_eV": 2.81, "r²SCAN_gap_with_the_coupling_eV": 2.81, "valence_top_at": "zone-boundary point k = (0, 0, 0.5)", "conduction_bottom_at": "zone-boundary point k = (0, 0, 0.5)", "valence_spin_splitting_meV": 0, "valence_spin_splitting_coefficient_α_eV_Å": 0, "conduction_spin_splitting_meV": 0, "conduction_spin_splitting_coefficient_α_eV_Å": 0}, "ground_state": {"method": "r²SCAN+rVV10", "program": "dft", "energy_above_hull_meV_per_atom": 213, "magnetic_order": "none"}, "notes_on_the_results": {"notes": ["Without the coupling, neither edge is a threefold level that lies clear of the other bands, so no split-off energy is given.", "The remaining notes are on the crystal's structure and ground state.", "Its volume ends 8% smaller and its cell's a ends 6% shorter than in the measured structure from which it began. The calculation leaves out thermal and zero-point expansion."]}, "run_times": {"this_property": ["r²SCAN single point, 2 runs (78 atoms): 19 s (18 k-points) and 47 s (60 k-points) on 16 vCPUs (Intel Xeon).", "r²SCAN single point with band energies, 2 runs (78 atoms, 18 k-points): 47 s (bands at 46 k-points) and 69 s (bands at 96 k-points) on 16 vCPUs (Intel Xeon).", "r²SCAN+SOC single point with band energies (78 atoms, 18 k-points, with a search for the band edges over many further k-points): 48 s on 16 vCPUs (Intel Xeon).", "Together these used 61 vCPU-minutes."]}}